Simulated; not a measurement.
{"formula": "LiMgPO4", "space_group": "Pnma", "property": "relaxed structure and ground state", "method": {"name": "RPBE", "program": "dft", "in_general": "The crystal is relaxed with density functional theory in a plane-wave PAW code, using RPBE, a GGA functional, with spin. DFT starts from a learned potential's guess (PET-MAD or PET-OMat) where that lies near the starting structure, and from the starting structure too where the guess goes far. A few collinear magnetic orders are tried wherever a moment survives, and the relaxation keeps the starting symmetry unless such an order lowers it. All this is at 0 K, for perfectly ordered crystals, without zero-point energy, spin–orbit coupling, a Hubbard U or long-range dispersion forces."}, "structure": {"cell": {"a": 10.391, "b": 6.055, "c": 4.795}, "sites": [["Li", "4a", 0, 0, 0], ["Mg", "4c", 0.2209, 0.25, 0.4824], ["P", "4c", 0.4044, 0.25, 0.916], ["O", "4c", 0.0452, 0.25, 0.6985], ["O", "4c", 0.3972, 0.25, 0.2379], ["O", "8d", 0.1659, 0.5456, 0.2795]], "relaxed_in": "RPBE", "starting_structure": "a measured one from the Crystallography Open Database", "before_relaxation": {"space_group": "Pnma", "cell": {"a": 10.147, "b": 5.909, "c": 4.692}, "sites": [["Li", "4a", 0, 0, 0], ["Mg", "4c", 0.2217, 0.25, 0.482], ["P", "4c", 0.4048, 0.25, 0.9169], ["O", "4c", 0.0463, 0.25, 0.6986], ["O", "4c", 0.3983, 0.25, 0.241], ["O", "8d", 0.1664, 0.5442, 0.2804]]}}, "values": {"volume_Å3_per_atom": 10.77, "density_g_per_cm3": 2.78, "formation_energy_eV_per_atom": -2.385, "band_gap_eV": 5.41, "least_direct_gap_eV": 5.41, "magnetic_order": "none"}, "measured": ["Measured at an unlisted temperature: a = 10.147 Å, b = 5.909 Å and c = 4.692 Å (Journal of Crystallographic and Spectroscopic Research 12, 99, 1982; COD 1530053). The relaxed volume is 7.2% larger. In the measured cell, the relaxed fractional coordinates put every atom within 0.02 Å of its measured place."], "notes_on_the_results": {"notes": ["Relaxed LiMgPO₄: space group Pnma, 28 atoms in the primitive cell, 10.77 Å³ per atom, 2.78 g/cm³", "Neighbours: Li has 6 O (2 at 2.15, 2 at 2.20 and 2 at 2.24 Å) [LiO₆ octahedron, angles 71 to 109°]. Mg has 6 O at 2.10 to 2.22 Å [MgO₆ octahedron, angles 68 to 116°]. P has 4 O (1 at 1.55, 1 at 1.56 and 2 at 1.58 Å). O1 has 1 P at 1.56 Å, 1 Mg at 2.10 Å and 2 Li at 2.15 Å. O2 has 1 P at 1.55 Å, 1 Mg at 2.17 Å and 2 Li at 2.24 Å. O3 has 1 P at 1.58 Å, 2 Mg at 2.12 and 2.22 Å and 1 Li at 2.20 Å. The shortest Li–Li distance is 3.03 Å, Li–Mg 3.27 Å and Mg–Mg 3.91 Å.", "Formation energy: −2.385 eV per atom, from bcc Li (space group Im-3m), hcp Mg (space group P6_3/mmc), black P (space group Cmce; measured enthalpies start from red P or else from white P, which lies higher) and O₂ molecules.", "Magnetism: no moments survive from a start with parallel spins.", "Band gap (RPBE): 5.41 eV, direct, at Γ."]}, "run_times": {"this_calculation": ["The learned potential PET-MAD, first guess at the structure, which DFT may not use (28 atoms): 13 s on 4 vCPUs (AMD EPYC).", "RPBE single point, 2 runs (28 atoms): 10 s (126 k-points) and 50 s (36 k-points, spin-polarised) on 4 vCPUs.", "RPBE relaxation (28 atoms, 36 k-points, 7 steps): 31 s on 4 vCPUs (Intel Xeon).", "RPBE single point with band energies (28 atoms, 36 k-points, bands at 72 k-points): 16 s on 16 vCPUs (AMD EPYC).", "RPBE single point with band energies (28 atoms, 36 k-points, bands at 4 k-points): 20 s on 4 vCPUs (Intel Xeon).", "Together these used 13 vCPU-minutes."]}}